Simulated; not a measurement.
{"formula": "Gd2NF3", "space_group": "Ibam", "property": "Bader charges", "method": {"name": "r²SCAN, with Bader's analysis of the density", "program": "our DFT code", "known_error": "In our tests on over 100 crystals, our DFT code's and VASP's mean charges of an element differed by 0.01 e in the median, and by about 0.3 e at most, in perchlorates, where our DFT code's match a calculation with all the electrons."}, "notes": ["A Bader charge is not an oxidation state: in a salt it's usually smaller, and in an alloy it also counts how the atoms share the space.", "Our own script averages the atoms' charges, and gives any maximum of the density on a bond between two like atoms of a non-metal or metalloid to those atoms.", "The remaining notes are on the crystal's structure and ground state.", "The gap of a halide in r²SCAN is typically 25 to 35% too narrow, by our tests.", "r²SCAN can choose the wrong magnetic order, or give one to a crystal that really has none."], "values": {"mean_charges_e": {"Gd": 2.11, "N": -1.75, "F": -0.82}, "mean_basin_volumes_Å3": {"Gd": 15.9, "N": 17.3, "F": 14.6}}, "structure": {"cell": {"a": 5.804, "b": 10.983, "c": 5.824}, "sites": [["Gd", "8j", 0.2259, 0.1003, 0], ["N", "4a", 0, 0, 0.25], ["F", "4b", 0.5, 0, 0.25], ["F", "8j", 0.0851, 0.2884, 0]], "relaxed_in": "r²SCAN", "starting_structure": "a calculated one, made by putting other elements into a structure from the Materials Project or the Crystallography Open Database and relaxing it with the learned potential PET-OMat"}, "ground_state": {"method": "r²SCAN", "program": "our DFT code", "energy_above_hull_meV_per_atom": 70, "magnetic_order": "antiferromagnetic"}, "notes_on_the_results": {"notes": ["The remaining notes are on the crystal's structure and ground state.", "The crystal lies 70 meV per atom above another structure of this formula, one built by analogy with a form of La₂NF₃, in space group C2/m."]}, "run_times": {"this_property": ["Our DFT code, r²SCAN single point with Bader charges (12 atoms, 200 k-points, spin-polarised): 77 s on 4 vCPUs (AMD EPYC)."]}}